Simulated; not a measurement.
{"formula": "SrCrCuAs2", "space_group": "I-4m2", "property": "orbital make-up of the electronic states", "method": {"name": "r²SCAN, with Löwdin's projections of the states", "program": "our DFT code", "known_error": "In our tests on 61 crystals, our DFT code and VASP agreed within 0.05 eV on a centre and 1 point on a share nine times in ten, but another choice of orbitals often changes a share by 10 to 60% of itself, and typically moves a centre by 0.1 eV, or by 0.3 for an early metal's d and 0.7 for a metal's p."}, "notes": ["Our DFT code projects the states on free atoms' orbitals, made orthogonal by Löwdin's method, and our own script averages over energy, so counts and shares are approximate.", "A shell's centre is the mean energy of the middle 80% of its filled states, over all its element's atoms, and its marks are the means around their 10% and 90% points. Its count includes its share of the bonds, so a formally empty shell has one too.", "Energies are from the Fermi level, and states are counted down to −12 eV, or −17 for Cr 3d, As 4s and As 4p. A shell may have gaps between its marks, so its centre is a mean and needn't be a level. Weight in a distant band can pull a mark far out, and the centre too.", "Densities of states are of both spins, and are converged to about 5%, except beside narrow peaks and in dips. Those at the Fermi level are averaged over about 0.1 eV, so beside a steep edge they take in its tail.", "The rest of the states lies in shells that aren't named, such as most elements' outer s, or in no orbital, as between the atoms. Most metals' empty p shells aren't projected on, so their neighbours' counts and shares take in part of that weight.", "The empty d shell of Sr is projected on for the shares, and not for the counts.", "The d shell of Sr is wide enough to take in part of the neighbours' states, so its weight at the Fermi level can be too high.", "The remaining notes are on the crystal's structure and ground state.", "r²SCAN puts the magnetic metals Cr, Fe and Co too low in energy beside many of their compounds, so one that has been made can seem unstable, most of all where that element is among its competing phases.", "r²SCAN can give a metal moments that are too large, or that the real one lacks, and can choose the wrong order."], "values": {"filled_shells": {"Cr 3d": {"electrons_per_atom": 5.0, "centre_eV": -2.1, "lower_mark_eV": -4.5, "upper_mark_eV": -0.5}, "Cu 3d": {"electrons_per_atom": 9.7, "centre_eV": -3.12, "lower_mark_eV": -4.2, "upper_mark_eV": -1.8}, "As 4s": {"electrons_per_atom": 1.7, "centre_eV": -11.3, "lower_mark_eV": -12.0, "upper_mark_eV": -7.2}, "As 4p": {"electrons_per_atom": 4.3, "centre_eV": -3.25, "lower_mark_eV": -5.1, "upper_mark_eV": -0.9}}, "states_at_the_fermi_level_per_eV_per_atom": 0.38, "mean_states_per_eV_per_atom_in_ranges_from_the_fermi_level": {"−1.5 to 0 eV": 0.59, "−0.3 to 0 eV": 0.39, "0 to 0.3 eV": 0.35, "0 to 1.5 eV": 0.35}, "shares_at_the_fermi_level_percent": {"Cr 3d": 38, "As 4p": 34, "Sr 4d": 12, "Cu 3d": 7, "As 4s": 3, "the rest": 6}, "states_at_the_fermi_level_per_eV_per_atom_of_its_element": {"Sr 4d": 0.22, "Cr 3d": 0.72, "Cu 3d": 0.14, "As 4s": 0.026, "As 4p": 0.33}}, "structure": {"cell": {"a": 4.066, "c": 12.41}, "sites": [["Sr", "2a", 0, 0, 0], ["Cr", "2c", 0, 0.5, 0.25], ["Cu", "2d", 0, 0.5, 0.75], ["As", "4e", 0, 0, 0.3624]], "relaxed_in": "r²SCAN", "starting_structure": "a guess, made by putting other elements into a known structure and scaling its cell"}, "ground_state": {"method": "r²SCAN", "program": "our DFT code", "energy_above_hull_meV_per_atom": 55, "magnetic_order": "ferromagnetic"}, "notes_on_the_results": {"notes": ["Within 1.5 eV of the Fermi level the density of states, per eV and atom and averaged over about 0.1 eV, is highest (0.88) at −1.45 eV. Within 1.5 eV of the Fermi level it is lowest (0.22) at +0.40 eV."]}, "run_times": {"this_property": ["Our DFT code, r²SCAN single point with density of states, 2 runs (5 atoms, 9×9×9 k-mesh, 17×17×17 k-mesh for the density of states, spin-polarised): 50 to 53 s each on 16 vCPUs (AMD EPYC).", "Of these, the runs added for the analysis of the shells (methods run: r²SCAN) used 14 vCPU-minutes.", "Of these, the runs added for the analysis of the Fermi level (methods run: r²SCAN) used 13 vCPU-minutes.", "A calculation may also rest on runs that weren't added for it."]}}